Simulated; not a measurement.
{"material": "amorphous SiO₂/largely crystalline HfO₂ with an oxide layer of 75% La and 25% Nb", "family": "dipole layers between amorphous silica and largely crystalline hafnia", "design": {"dopant": "Nb", "codopant": "La", "share": 75}, "added_cations_1e14_per_cm2": {"La": 5.44, "Nb": 1.81}, "method": "Learned potentials made this structure. NEP89 quenched the two films, and PET-MAD relaxed them, and then, with every mass set to 25 u, melted the middle of the stack at 5000 K, held it at 3200 K for 4.5 ps, cooled it to 1400 K in 9 ps and then to 100 K, and relaxed it. r²SCAN at 500 eV (PAW, Γ point, dipole correction) then relaxed it for up to 12 steps, towards 0.12 eV/Å. Atoms tagged 0 stayed where the potentials put them, and those tagged 2 moved as one body. The undoped stacks' and crystalline oxides' values were calculated beforehand in the DFT code, with the same PAW files. A threshold shift is the vacuum step of a blank, which is the same stack with a layer of HfO₂, less this stack's.", "check_against_measurements": "This method missed its check: for six elements, differences between mean shifts were 0.32 V off, where 0.25 was allowed and predicting no change gives 0.44. That supports a large change's direction, and not its size. The other quantities are unchecked. No measured shift was compared for Nb.", "limits": "There is no silicon channel, gate metal or fixed charge, and the layer was put at the interface by hand. The potentials have no explicit long-range electrostatics. PET-MAD's energies favour large dipoles more than r²SCAN's do, so it probably exaggerates differences between layers. The slab's free faces can set its gap. The melt's height is fixed by an assumed volume for each oxide, which the added thickness mostly repeats.", "note": "This is one small glass. Its step scatters from glass to glass by 0.6 to 1.2 V, depending on the layer, so only the mean of many is a prediction. A state's shares are as the DFT code divides it among the atoms, and another division would give other shares.", "zero_of_the_shifts": "The blank only adds HfO₂ to HfO₂, which should shift nothing, yet its vacuum step lies 0.26 ± 0.05 V from that of the stack with no layer, for an unknown cause. So the zero of these shifts is unsure by about that much, and those from the blank were mostly more negative than the measured ones.", "threshold_shift_of_all_cells_V": {"mean": -0.548, "standard_error": 0.065, "cells": 128, "mean_from_the_stack_with_no_layer": -0.283}, "r2SCAN": {"vacuum_step_hafnia_less_silica_eV": -0.399, "slab_gap_eV": 3.749, "highest_filled_state_shares": {"Si": 0.0, "O": 0.95, "Hf": 0.03, "La": 0.02, "Nb": 0.01}, "lowest_empty_state_shares": {"Si": 0.0, "O": 0.35, "Hf": 0.02, "La": 0.06, "Nb": 0.56}, "threshold_shift_V": -1.145, "largest_force_left_eV_per_angstrom": 0.701, "dopants": {"La": {"effective_coordination_number": 4.85, "oxygen_bond_angstrom": 2.397, "share_of_its_oxygens_on_Si": 0.36, "share_of_its_oxygens_on_Hf": 0.44}, "Nb": {"effective_coordination_number": 4.57, "oxygen_bond_angstrom": 1.9, "share_of_its_oxygens_on_Si": 0.0, "share_of_its_oxygens_on_Hf": 0.38}}, "Si_O_Si_bridges": 45, "oxygens_on_one_Si": 6, "O_O_bonds": 0}, "structure_from_the_learned_potentials": {"cell_angstrom": [10.5, 10.5, 29.0], "elements": "Si O Si Si Si O O O O Si O O Si O O O O O Si O O Si O O Si Si O Si O Si O O O O Si O O Si O Si O O O Si Si O Si Si Si O Si O O O Si O O O O O O O O Si O O O O O Si O O Hf O Hf O O O O O O Hf O O O Hf Hf O Hf O O Hf Hf Hf O O Hf O Hf O O Hf Hf Hf O Hf O O O Hf O O Hf Hf Hf O O O O O O Hf O O Hf O O O O O O O O O O Hf O O Hf Hf O O O O O O O O O La Nb O O La O O La O La La O O La O Nb O", "tags": "0000100111000100000111001101100111011011100001101100001110011011110010002212121222122121222221112111211221222211221221211221112222211111121111111111111111111111111111", "positions_angstrom": [[8.664, 9.329, 6.023], [10.185, 8.838, 5.962], [7.684, 6.596, 5.876], [7.259, 2.282, 8.302], [7.777, 8.76, 11.398], [2.057, 10.131, 5.944], [5.978, 1.662, 7.508], [2.251, 5.949, 11.089], [4.23, 6.652, 12.496], [2.724, 2.329, 8.899], [9.453, 3.037, 5.029], [3.985, 9.291, 7.419], [4.941, 5.082, 6.049], [10.108, 10.176, 9.374], [10.035, 4.465, 7.278], [1.264, 8.725, 8.008], [8.048, 9.364, 7.543], [1.68, 3.224, 8.075], [7.469, 8.053, 8.342], [3.847, 9.746, 12.083], [3.766, 7.453, 9.689], [2.23, 9.72, 12.132], [6.226, 5.941, 5.533], [8.746, 0.332, 5.413], [5.123, 4.361, 8.994], [3.833, 6.396, 10.964], [8.416, 2.32, 7.187], [9.216, 0.663, 10.312], [4.085, 3.156, 9.105], [5.539, 1.998, 5.962], [4.389, 0.881, 5.692], [10.304, 5.878, 12.081], [0.204, 7.512, 10.052], [7.986, 1.481, 9.555], [3.386, 0.126, 6.733], [2.13, 1.921, 10.322], [0.377, 4.924, 9.682], [2.026, 5.938, 5.897], [8.571, 10.191, 11.436], [5.149, 10.194, 11.22], [6.635, 3.642, 9.052], [6.88, 1.986, 5.04], [7.811, 8.13, 5.275], [4.512, 8.522, 8.72], [0.859, 4.606, 8.192], [10.12, 1.786, 11.065], [1.163, 2.027, 11.622], [1.22, 8.806, 6.386], [0.666, 6.111, 10.748], [4.889, 5.216, 10.367], [9.922, 4.499, 5.649], [8.8, 5.603, 5.254], [1.813, 5.718, 7.497], [5.887, 7.891, 8.202], [8.872, 6.166, 12.831], [1.434, 3.284, 12.535], [6.265, 9.134, 11.817], [4.932, 5.23, 7.653], [3.539, 5.602, 5.431], [1.767, 9.417, 10.61], [1.584, 0.7, 12.525], [0.9, 5.006, 5.133], [4.903, 9.787, 9.678], [0.696, 8.956, 9.496], [7.868, 8.151, 9.887], [8.399, 7.678, 12.382], [4.967, 3.49, 5.738], [1.839, 7.519, 5.644], [1.914, 8.873, 13.439], [8.409, 1.913, 5.615], [7.998, 6.759, 7.49], [3.024, 1.074, 7.977], [6.266, 5.251, 22.445], [7.378, 3.501, 22.155], [4.604, 0.045, 19.754], [10.099, 10.499, 21.957], [0.877, 5.21, 20.396], [7.708, 1.752, 23.969], [8.283, 0.36, 18.984], [4.9, 1.749, 23.921], [10.098, 3.494, 21.953], [3.602, 10.498, 23.544], [5.988, 8.813, 20.323], [2.13, 10.498, 22.152], [7.38, 0.003, 22.155], [2.11, 8.927, 18.113], [1.014, 1.748, 22.434], [3.056, 3.41, 18.087], [1.016, 8.748, 22.436], [2.458, 8.75, 23.966], [2.457, 1.751, 23.96], [8.854, 3.499, 23.542], [1.016, 5.247, 22.435], [9.98, 3.727, 19.925], [3.522, 5.842, 15.945], [5.93, 1.726, 20.216], [6.267, 8.753, 22.443], [6.352, 6.772, 18.307], [10.47, 6.968, 19.789], [6.002, 5.185, 20.358], [4.85, 0.001, 21.961], [4.996, 7.033, 19.826], [2.385, 5.245, 17.442], [8.853, 0.001, 23.544], [7.71, 5.25, 23.971], [1.859, 1.8, 18.532], [10.152, 1.75, 23.913], [4.9, 5.25, 23.919], [2.128, 6.998, 22.153], [6.264, 1.752, 22.444], [8.545, 2.128, 16.985], [8.166, 3.18, 19.382], [3.602, 6.998, 23.545], [3.6, 3.498, 23.544], [9.921, 10.216, 19.782], [10.097, 6.998, 21.953], [4.9, 8.748, 23.916], [0.923, 8.733, 20.324], [2.457, 5.248, 23.965], [3.381, 1.858, 20.068], [5.81, 0.067, 18.165], [8.856, 6.999, 23.544], [7.71, 8.755, 23.97], [4.32, 0.184, 14.591], [4.447, 3.606, 19.723], [0.647, 10.345, 18.238], [4.849, 6.999, 21.96], [10.152, 5.247, 23.91], [4.849, 3.499, 21.961], [2.129, 3.5, 22.148], [10.152, 8.744, 23.912], [8.969, 5.587, 19.637], [3.127, 0.257, 18.212], [1.145, 4.658, 15.812], [3.678, 8.531, 19.319], [10.144, 3.442, 16.355], [0.996, 1.9, 16.63], [7.378, 7.002, 22.16], [6.965, 1.782, 18.378], [7.331, 4.992, 18.633], [3.68, 5.556, 19.199], [9.152, 8.382, 19.125], [0.474, 1.775, 20.137], [0.457, 3.779, 18.211], [6.145, 7.636, 15.492], [3.265, 2.502, 15.119], [5.835, 3.59, 18.254], [6.881, 1.618, 13.785], [5.143, 3.604, 13.712], [2.712, 4.548, 13.985], [8.085, 1.329, 15.287], [7.707, 5.074, 12.487], [1.301, 6.936, 18.183], [7.317, 8.863, 17.638], [5.466, 1.241, 11.378], [8.302, 4.781, 16.852], [6.896, 5.616, 15.115], [9.615, 2.252, 14.683], [1.861, 0.453, 15.099], [4.133, 8.152, 14.519], [8.293, 10.092, 15.68], [8.969, 6.122, 14.423], [6.618, 3.116, 11.917], [6.206, 1.857, 16.231], [5.01, 1.898, 14.767], [2.525, 8.942, 16.205]]}, "structure_after_r2SCAN": {"cell_angstrom": [10.5, 10.5, 29.0], "elements": "Si O Si Si Si O O O O Si O O Si O O O O O Si O O Si O O Si Si O Si O Si O O O O Si O O Si O Si O O O Si Si O Si Si Si O Si O O O Si O O O O O O O O Si O O O O O Si O O Hf O Hf O O O O O O Hf O O O Hf Hf O Hf O O Hf Hf Hf O O Hf O Hf O O Hf Hf Hf O Hf O O O Hf O O Hf Hf Hf O O O O O O Hf O O Hf O O O O O O O O O O Hf O O Hf Hf O O O O O O O O O La Nb O O La O O La O La La O O La O Nb O", "tags": "0000100111000100000111001101100111011011100001101100001110011011110010002212121222122121222221112111211221222211221221211221112222211111121111111111111111111111111111", "positions_angstrom": [[8.664, 9.329, 6.023], [10.185, 8.838, 5.962], [7.684, 6.596, 5.876], [7.259, 2.282, 8.302], [7.807, 8.814, 11.395], [2.057, 10.131, 5.944], [5.978, 1.662, 7.508], [2.301, 5.926, 11.076], [4.262, 6.773, 12.453], [2.752, 2.346, 8.886], [9.453, 3.037, 5.029], [3.985, 9.291, 7.419], [4.941, 5.082, 6.049], [10.095, 10.203, 9.3], [10.035, 4.465, 7.278], [1.264, 8.725, 8.008], [8.048, 9.364, 7.543], [1.68, 3.224, 8.075], [7.469, 8.053, 8.342], [3.858, 9.948, 12.025], [3.748, 7.448, 9.657], [2.235, 9.814, 11.966], [6.226, 5.941, 5.533], [8.746, 0.332, 5.413], [5.144, 4.373, 8.985], [3.881, 6.426, 10.942], [8.416, 2.32, 7.187], [9.221, 0.685, 10.254], [4.111, 3.171, 9.049], [5.539, 1.998, 5.962], [4.389, 0.881, 5.692], [10.392, 5.939, 12.079], [0.278, 7.606, 10.113], [7.97, 1.462, 9.523], [3.386, 0.126, 6.733], [2.18, 2.023, 10.333], [0.377, 5.0, 9.663], [2.026, 5.938, 5.897], [8.652, 10.214, 11.409], [5.19, 10.299, 11.145], [6.661, 3.667, 9.016], [6.88, 1.986, 5.04], [7.811, 8.13, 5.275], [4.512, 8.522, 8.72], [0.859, 4.606, 8.192], [10.112, 1.861, 10.922], [1.117, 2.098, 11.55], [1.22, 8.806, 6.386], [0.722, 6.172, 10.726], [4.922, 5.243, 10.342], [9.922, 4.499, 5.649], [8.8, 5.603, 5.254], [1.813, 5.718, 7.497], [5.887, 7.891, 8.202], [8.9, 6.196, 12.713], [1.275, 3.317, 12.531], [6.303, 9.25, 11.771], [4.932, 5.23, 7.653], [3.539, 5.602, 5.431], [1.887, 9.603, 10.401], [1.488, 0.733, 12.414], [0.9, 5.006, 5.133], [4.913, 9.784, 9.644], [0.717, 9.029, 9.468], [7.885, 8.157, 9.889], [8.448, 7.762, 12.42], [4.967, 3.49, 5.738], [1.839, 7.519, 5.644], [1.812, 8.758, 13.067], [8.409, 1.913, 5.615], [7.998, 6.759, 7.49], [3.024, 1.074, 7.977], [5.709, 5.94, 22.027], [6.821, 4.19, 21.737], [4.048, 0.756, 19.32], [9.542, 11.188, 21.539], [0.328, 5.88, 19.976], [7.151, 2.441, 23.551], [7.717, 1.024, 18.706], [4.342, 2.437, 23.503], [9.541, 4.183, 21.535], [3.045, 11.187, 23.126], [5.468, 9.491, 19.901], [1.572, 11.186, 21.734], [6.822, 0.692, 21.737], [1.537, 9.599, 17.806], [0.457, 2.437, 22.016], [2.489, 4.12, 17.732], [0.459, 9.437, 22.018], [1.9, 9.438, 23.548], [1.9, 2.44, 23.542], [8.297, 4.187, 23.124], [0.459, 5.936, 22.017], [9.44, 4.413, 19.477], [3.169, 6.459, 15.643], [5.377, 2.426, 19.827], [5.71, 9.441, 22.025], [5.77, 7.464, 17.944], [9.924, 7.635, 19.384], [5.439, 5.871, 19.959], [4.293, 0.69, 21.543], [4.433, 7.731, 19.443], [1.877, 5.939, 17.091], [8.296, 0.69, 23.126], [7.153, 5.938, 23.553], [1.276, 2.51, 18.054], [9.594, 2.438, 23.495], [4.343, 5.939, 23.501], [1.571, 7.687, 21.735], [5.706, 2.44, 22.026], [8.234, 2.779, 16.72], [7.584, 3.909, 19.062], [3.045, 7.686, 23.127], [3.043, 4.187, 23.126], [9.409, 10.929, 19.385], [9.54, 7.686, 21.535], [4.343, 9.437, 23.498], [0.396, 9.425, 19.899], [1.9, 5.937, 23.547], [2.836, 2.501, 19.621], [5.274, 0.775, 17.77], [8.299, 7.688, 23.126], [7.153, 9.444, 23.552], [3.935, 0.595, 14.452], [3.898, 4.269, 19.328], [0.097, 11.053, 17.809], [4.292, 7.688, 21.542], [9.595, 5.936, 23.492], [4.292, 4.188, 21.543], [1.572, 4.189, 21.73], [9.595, 9.433, 23.494], [8.432, 6.29, 19.167], [2.548, 0.958, 17.682], [0.82, 5.27, 15.425], [3.131, 9.273, 18.972], [9.592, 4.272, 15.81], [0.518, 2.615, 16.135], [6.821, 7.691, 21.742], [6.497, 2.476, 18.053], [6.738, 5.683, 18.254], [3.13, 6.259, 18.827], [8.652, 9.083, 18.726], [-0.079, 2.477, 19.698], [-0.122, 4.494, 17.732], [5.951, 8.072, 15.17], [3.048, 3.011, 14.991], [5.275, 4.244, 17.866], [6.537, 1.724, 13.65], [4.943, 3.841, 13.358], [2.434, 4.962, 13.76], [7.801, 1.81, 15.12], [7.684, 5.281, 12.182], [0.756, 7.61, 17.798], [6.815, 9.504, 17.366], [5.541, 1.342, 11.116], [7.675, 5.378, 16.492], [6.492, 6.098, 14.619], [9.024, 2.906, 14.25], [1.545, 1.04, 14.939], [3.768, 8.55, 14.492], [8.138, 10.608, 15.578], [8.954, 5.969, 14.3], [6.661, 3.202, 11.847], [5.944, 2.472, 15.951], [4.718, 2.286, 14.543], [2.011, 9.453, 15.924]]}, "run_times": ["melt and quench of 2 cells with the learned potential PET-MAD, 64 runs (166 atoms): 2,450 to 6,468 s each on 4 vCPUs (AMD EPYC, Intel Xeon).", "r²SCAN relaxation, 128 runs (166 atoms): 124 to 1,191 s each on 16 vCPUs (AMD EPYC, Intel Xeon).", "HSE06 single point, 4 runs (166 atoms): 526 to 824 s each on 16 vCPUs (AMD EPYC, Intel Xeon)."]}